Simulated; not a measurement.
{"formula": "Ca2Cu4SnAs3", "space_group": "P-4m2", "property": "plasma frequency and Fermi velocity", "method": {"name": "r²SCAN", "program": "The DFT code and BoltzTraP2 26.3.1", "known_error": "In our tests on 28 metals, its plasma frequencies missed the measured ones by 13% in the median and were mostly too high, most of all in the magnets Fe and FeSn, at 1.7 and 2.6 times the measured."}, "notes": ["BoltzTraP2 interpolated the bands from 4752 irreducible k-points. The sums over the Fermi surface are at 300 K, without spin–orbit coupling. The plasma frequency is Drude's, unscreened. All electrons are taken to have one mean free path λ, which isn't calculated. Correlations that make electrons heavier are left out."], "values": {"plasma_frequency_eV": 4.23, "rms_fermi_velocity_1e5_m_per_s": 6.7, "resistivity_times_mean_free_path_1e-16_ohm_m2": 20.2, "lowest_plasma_frequency_eV": 1.56, "highest_plasma_frequency_eV": 5.07, "resistivity_times_mean_free_path_along_best_axis_1e-16_ohm_m2": 14.5, "resistivity_times_mean_free_path_along_worst_axis_1e-16_ohm_m2": 95.9}, "structure": {"cell": {"a": 4.168, "c": 10.571}, "sites": [["Ca", "2g", 0, 0.5, 0.2284], ["Cu", "1a", 0, 0, 0], ["Cu", "1b", 0.5, 0.5, 0], ["Cu", "2g", 0, 0.5, 0.647], ["Sn", "1c", 0.5, 0.5, 0.5], ["As", "1d", 0, 0, 0.5], ["As", "2g", 0, 0.5, 0.8695]], "relaxed_in": "r²SCAN", "starting_structure": "a calculated one from the Alexandria database"}, "ground_state": {"method": "r²SCAN", "program": "dft", "energy_above_hull_meV_per_atom": 57, "magnetic_order": "none"}, "notes_on_the_results": {"notes": ["The plasma frequency is 5.07 eV in the ab plane and 1.56 along c, with a root mean square of 4.23. On their own k-mesh, these sums have 0.28 states per eV and atom at the Fermi level.", "The resistivity times λ is 14.5 × 10⁻¹⁶ Ω m² in the ab plane and 95.9 along c, with a harmonic mean of 20.2."]}, "run_times": {"this_property": ["r²SCAN single point with band energies (10 atoms, 256 k-points, bands at 50 k-points): 32 s on 4 vCPUs (AMD EPYC).", "r²SCAN single point with band energies, 14 runs (10 atoms, 256 k-points): from 16 s (bands at 126 k-points) to 54 s (bands at 1,188 k-points) on 16 vCPUs (AMD EPYC), summing to 8.2 min.", "BoltzTraP2, band interpolation and Boltzmann transport, 5 runs (10 atoms, 5 bands): from 4 s (50 irreducible k-points) to 23 s (1,768 irreducible k-points) on 4 vCPUs (Intel Xeon), summing to 42 s.", "BoltzTraP2, band interpolation and Boltzmann transport (10 atoms, 5 bands, 4,752 irreducible k-points): 2.2 min on 32 vCPUs (AMD EPYC).", "Together these used 3.5 vCPU-hours."]}}